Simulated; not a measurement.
{"formula": "LaMg2InSn", "space_group": "Cmcm", "property": "Bader charges", "method": {"name": "r²SCAN, with Bader's analysis of the density", "program": "our DFT code", "known_error": "In our tests on over 100 crystals, our DFT code's and VASP's mean charges of an element differed by 0.01 e in the median, and by about 0.3 e at most, in perchlorates, where our DFT code's match a calculation with all the electrons."}, "notes": ["A Bader charge is not an oxidation state: in a salt it's usually smaller, and in an alloy it also counts how the atoms share the space.", "Our own script averages the atoms' charges, and gives any maximum of the density on a bond between two like atoms of a non-metal or metalloid to those atoms.", "Electrons between the atoms, as in an electride, count as an atom's unless the density has a maximum there.", "The values leave out spin–orbit coupling."], "values": {"mean_charges_e": {"La": 1.26, "Mg": 1.14, "In": -1.26, "Sn": -2.27}, "mean_basin_volumes_Å3": {"La": 26.3, "Mg": 11.5, "In": 38.6, "Sn": 43.8}}, "structure": {"cell": {"a": 4.792, "b": 11.338, "c": 9.691}, "sites": [["La", "4c", 0, 0.4482, 0.25], ["Mg", "8f", 0, 0.2658, 0.5859], ["In", "4a", 0, 0, 0], ["Sn", "4c", 0, 0.1658, 0.25]], "relaxed_in": "r²SCAN", "starting_structure": "a calculated one from the Alexandria database"}, "ground_state": {"method": "r²SCAN", "program": "our DFT code", "energy_above_hull_meV_per_atom": 101, "magnetic_order": "none"}, "run_times": {"this_property": ["Our DFT code, r²SCAN single point with Bader charges (10 atoms, 384 k-points): 61 s on 4 vCPUs (Intel Xeon)."]}}